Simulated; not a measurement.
{"formula": "Rb2CeW3O12", "space_group": "R-3m", "property": "effective masses", "method": {"name": "r²SCAN without spin–orbit coupling or phonons, as the bare bands' conductivity masses, averaged over each edge's carriers at 300 K", "program": "The DFT code and BoltzTraP2 26.3.1"}, "notes": ["A carrier's mass is the harmonic mean over directions.", "The distance to the next band is the least at one k-point, among the states within 0.1 eV of the edge.", "Spin–orbit coupling on its heavy atoms can change the masses markedly.", "Coordinates of k are in the reciprocal axes of the conventional cell.", "The remaining notes are on the crystal's structure and ground state.", "The gap in r²SCAN is typically 20 to 30% too narrow, by our tests.", "With spin–orbit coupling a gap in r²SCAN is usually too narrow, so it needn't be nearer the real one than the gap without."], "caution": "Some of these results are doubtful; see the notes after them.", "structure": {"cell": {"a": 7.365, "c": 18.797}, "sites": [["Rb", "6c", 0, 0, 0.3716], ["Ce", "3a", 0, 0, 0], ["W", "9d", 0.5, 0, 0.5], ["O", "18h", 0.122, 0.878, 0.1779], ["O", "18h", 0.1445, 0.8555, 0.9325]], "relaxed_in": "r²SCAN", "starting_structure": "a calculated one from the Alexandria database"}, "values": {"electron_mass_mₑ": 13, "electron_masses_by_direction_mₑ": {"in the ab plane": 19, "along c": 8.2}, "electron_density_of_states_mass_mₑ": 22, "effective_density_of_conduction_states_at_300_K_per_cm3": 2.6e+21, "conduction_bottom_at": "zone-boundary point k = (0, 0, 1.5)", "distance_to_the_next_conduction_band_eV": 0.0, "hole_mass_mₑ": 2.8, "hole_masses_by_direction_mₑ": {"in the ab plane": 4.3, "along c": 1.6}, "hole_density_of_states_mass_mₑ": 4.2, "effective_density_of_valence_states_at_300_K_per_cm3": 2.1e+20, "valence_top_at": "zone-boundary point k = (0, 0, 1.5)", "distance_to_the_next_valence_band_eV": 0.07}, "ground_state": {"method": "r²SCAN", "program": "dft", "energy_above_hull_meV_per_atom": 64, "magnetic_order": "none"}, "notes_on_the_results": {"notes": ["The conduction band may be cerium's 4f, which r²SCAN misplaces."], "on_the_method": {"known_error": "We have no test on bands as narrow as its electrons', whose masses depend strongly on the functional, and whose real carriers often hop as small polarons."}}, "run_times": {"this_property": ["r²SCAN single point with band energies (18 atoms, 3×3×3 k-mesh, bands at 32 k-points): 33 s on 4 vCPUs (Intel Xeon).", "r²SCAN single point with band energies, 4 runs (18 atoms, 3×3×3 k-mesh): from 10 s (bands at 181 k-points) to 21 s (bands at 320 k-points) on 16 vCPUs (Intel Xeon), summing to 68 s.", "BoltzTraP2, band interpolation and Boltzmann transport (18 atoms, 9 bands, 442 irreducible k-points): 5 s on 4 vCPUs (Intel Xeon).", "Together these used 21 vCPU-minutes."]}}